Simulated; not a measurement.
{"formula": "Ca2Mg2GeSi", "space_group": "P4mm", "property": "Seebeck coefficient against doping and temperature", "of": {"carriers": "electrons"}, "method": {"name": "Boltzmann equation at a constant relaxation time, on HSE06's bands with spin–orbit coupling, as our own script fitted them to its levels and r²SCAN's", "program": "The DFT code and BoltzTraP2 26.3.1", "known_error": "In our tests on 16 doped crystals with gaps under 1 eV in r²SCAN, it missed 66 measured coefficients by 20 μV/K in the median, and nine in ten by under 70."}, "notes": ["BoltzTraP2 interpolated the bands from 567 k-points that symmetry leaves distinct, and misses further points near the edges by about 1 meV.", "The undoped values hang on the gap, and the coefficient above all on the assumption that electrons and holes have the same relaxation time. At 300 K they hold only for a perfect crystal, since a real one's defects can outnumber so few carriers.", "Each mass is that of one parabolic band with as many electrons and the same conductivity or Seebeck coefficient. Those are of the electrons alone, and count the undoped crystal's own among them.", "The values without an axis are for grains of all orientations side by side.", "While one sign of carrier conducts, the coefficient depends on how the relaxation time changes with energy, and not on its length. The second set of values has scattering in proportion to the density of states, which in doped crystals missed measurements by more, nearly always falling short, and sometimes had the wrong sign.", "Doping only moves the Fermi level in the static crystal's bands, which is crude at 10²¹ per cm³. Phonon drag and polarons are left out, and whether the crystal can be so doped or so heated isn't calculated."], "caution": "Some of these results are doubtful; see the notes after them.", "values": {"net_doping_per_cm3": [1e+18, 1e+19, 1e+20, 1e+21], "seebeck_coefficient_microvolt_per_K": {"300 K": [-521, -325, -143, -45], "600 K": [-103, -390, -229, -89], "900 K": [31, -101, -272, -128]}, "seebeck_coefficient_with_scattering_by_density_of_states_microvolt_per_K": {"300 K": [-464, -270, -100, -24], "600 K": [-123, -335, -172, -48], "900 K": [24, -86, -209, -70]}, "seebeck_coefficient_by_axis_microvolt_per_K": {"a": {"300 K": [-518, -322, -139, -44], "600 K": [-7, -374, -224, -87], "900 K": [111, -21, -261, -126]}, "c": {"300 K": [-530, -334, -155, -48], "600 K": [-567, -432, -244, -93], "900 K": [-465, -439, -299, -131]}}, "conductivity_over_relaxation_time_1e18_per_ohm_m_s": {"300 K": [0.063, 0.62, 5.9, 47], "600 K": [0.19, 0.58, 5.4, 46], "900 K": [1.4, 1.4, 5.2, 45]}, "conductivity_over_relaxation_time_by_axis_1e18_per_ohm_m_s": {"a": {"300 K": [0.07, 0.7, 6.6, 47], "600 K": [0.23, 0.64, 5.8, 47], "900 K": [1.8, 1.7, 5.5, 45]}, "c": {"300 K": [0.047, 0.47, 4.7, 46], "600 K": [0.095, 0.47, 4.6, 45], "900 K": [0.58, 0.83, 4.6, 44]}}, "undoped_seebeck_coefficient_microvolt_per_K": {"300 K": 71, "600 K": 64, "900 K": 46}, "undoped_seebeck_coefficient_with_scattering_by_density_of_states_microvolt_per_K": {"300 K": 25, "600 K": 21, "900 K": 37}, "undoped_seebeck_coefficient_by_axis_microvolt_per_K": {"a": {"300 K": 208, "600 K": 159, "900 K": 126}, "c": {"300 K": -959, "600 K": -593, "900 K": -468}}, "undoped_conductivity_over_relaxation_time_1e18_per_ohm_m_s": {"300 K": 0.0008, "600 K": 0.18, "900 K": 1.4}, "undoped_conductivity_over_relaxation_time_by_axis_1e18_per_ohm_m_s": {"a": {"300 K": 0.0011, "600 K": 0.24, "900 K": 1.8}, "c": {"300 K": 0.00028, "600 K": 0.068, "900 K": 0.56}}, "undoped_carriers_of_each_sign_per_cm3": {"300 K": 5900000000000000.0, "600 K": 1.5e+18, "900 K": 1.2e+19}, "fermi_level_above_the_conduction_band_bottom_eV": {"300 K": [-0.09, -0.03, 0.05, 0.25], "600 K": [-0.2, -0.12, 0.01, 0.23], "900 K": [-0.22, -0.19, -0.05, 0.21]}, "conductivity_mass_in_electron_masses": {"300 K": [0.45, 0.45, 0.47, 0.6], "600 K": [0.5, 0.51, 0.52, 0.61], "900 K": [0.55, 0.55, 0.56, 0.63]}, "seebeck_mass_in_electron_masses": {"300 K": [1.2, 1.2, 1.2, 1.5], "600 K": [1.3, 1.3, 1.3, 1.6], "900 K": [1.4, 1.4, 1.4, 1.6]}, "highest_power_factor_over_relaxation_time_1e10_W_per_m_K2_s": {"300 K": 12, "600 K": 37, "900 K": 73}, "doping_at_that_power_factor_per_cm3": {"300 K": 1e+20, "600 K": 6e+20, "900 K": 1e+21}, "seebeck_coefficient_at_that_power_factor_microvolt_per_K": {"300 K": -141, "600 K": -114, "900 K": -128}, "gap_of_these_bands_eV": 0.45}, "structure": {"cell": {"a": 4.391, "c": 7.295}, "sites": [["Ca", "1a", 0, 0, 0], ["Ca", "1b", 0.5, 0.5, 0.3086], ["Mg", "2c", 0.5, 0, 0.6554], ["Ge", "1a", 0, 0, 0.4214], ["Si", "1b", 0.5, 0.5, 0.8853]], "relaxed_in": "r²SCAN", "starting_structure": "a calculated one from the Open Quantum Materials Database"}, "ground_state": {"method": "r²SCAN", "program": "dft", "energy_above_hull_meV_per_atom": 24, "magnetic_order": "none"}, "notes_on_the_results": {"notes": ["The bands are r²SCAN's, corrected by a fit to HSE06's own levels at 43 k-points. Near the edges the fit misses a point that is left out of it by about 6 meV, on average.", "The bands have a gap of 0.45 eV, against a gap of 0.25 eV in r²SCAN with spin–orbit coupling.", "Within 0.3 eV of their bottom, the conduction bands have minima at a point near k = (0.43, 0.43, 0) (4 valleys), at Γ (one valley, 0.02 eV higher), at a point near k = (0.5, 0.42, 0) (4 valleys, 0.11 eV higher) and at Γ (one valley, 0.30 eV higher). Here k is in the reciprocal axes of the conventional cell. Valleys with a barrier of under 15 meV between them count as one.", "The undoped crystal's own electrons and holes change the coefficient by 10 μV/K or more up to 10¹⁹ per cm³ at 600 K and up to 10²⁰ at 900 K, and the second set's often at heavier doping and lower temperature too. Those values, of which some even have their sign reversed, hang on the gap, and on giving electrons and holes the same relaxation time.", "The highest power factor is sought among the dopings of 10¹⁷ to 10²¹ per cm³ that give the coefficient the carriers' own sign, and leave the Fermi level within 0.5 eV of the gap. At 900 K it is still rising at one of those limits.", "The remaining notes are on the crystal's structure and ground state.", "In r²SCAN, a gap as narrow as this crystal's is often half the real one, or less."]}, "run_times": {"this_property": ["r²SCAN+SOC single point with band energies, 6 runs (6 atoms, 128 k-points): from 9 s (bands at 35 k-points) to 27 s (bands at 112 k-points) on 16 vCPUs, summing to 99 s.", "r²SCAN+SOC single point with band energies, 2 runs (6 atoms, 128 k-points, bands at 12 k-points): 22 s each on 4 vCPUs (Intel Xeon).", "Gaussian-process model of a hybrid's correction to the bands, 3 runs: 2 to 4 s each on 4 vCPUs, summing to 8 s.", "HSE06+SOC single point with band energies, 2 runs (6 atoms, 75 k-points, light settings): 56 s (bands at 18 k-points) and 70 s (bands at 13 k-points) on 16 vCPUs (AMD EPYC).", "BoltzTraP2, band interpolation and Boltzmann transport (6 atoms, 14 bands, 567 irreducible k-points): 18 s on 4 vCPUs (Intel Xeon).", "BoltzTraP2, band interpolation and search for valleys (6 atoms, 14 bands, 567 irreducible k-points): 16 s on 4 vCPUs (Intel Xeon).", "Together these used 66 vCPU-minutes."]}}